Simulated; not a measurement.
{"formula": "Rb2AgNbS4", "space_group": "Fddd", "property": "point defect", "of": {"defect": "N on S's site"}, "method": {"name": "r²SCAN+rVV10 supercell at one k-point, searched from several starting structures in PBEsol, corrected for its size, and set against HSE06's band edges", "program": "VASP 6.6.1, with our DFT code for the band edges and the permittivity, and pydefect 0.10.1 for the correction", "known_error": "Twenty-four acceptors' levels were 0.26 eV from measured ones on average, and mostly too deep, and localised holes were up to 0.8 eV too deep; formation energies were 0.5 eV off for Schottky and Frenkel pairs, nearly all in halides, and a like calculation of neutral oxygen vacancies was 0.8 eV off."}, "notes": ["Charges from +1 to −1 were calculated, in a supercell of 48 atoms whose images lie 11.1 Å apart. There, at one mean-value k-point, away from Γ, VASP relaxed nine defect structures with PBEsol, and then, with r²SCAN+rVV10, the best at each charge that the defect held. A relaxation stops, often at its first step in the second functional, once it is predicted to gain under 4 meV more in the first or 8 meV in the second, and that gain is counted. One that runs out of steps may have up to 50 meV left. The size correction (after Kumagai and Oba) uses a static permittivity of 5.6 to 7.9 by axis.", "N₂ is taken as no richer than at 1000 K and 1 bar, and all else is at 0 K.", "The remaining notes are on the crystal's structure and ground state.", "r²SCAN+rVV10 puts Cu's and Ag's filled d levels too high, so such a compound's gap is typically 0.6 to 1.1 eV too narrow, and can close."], "caution": "Some of these results are doubtful; see the notes after them.", "values": {"host_band_gap_eV": 3.13, "stable_charges": [0, -1], "further_charges_may_be_stable": true, "transition_levels": [{"charges": "0/-1", "above_valence_band_eV": 1.31, "below_conduction_band_eV": 1.82, "kind": "hole localised at the defect"}], "formation_energy_with_fermi_level_at_valence_band_top_eV": {"0": 3.33, "-1": 4.64}, "formation_energy_with_fermi_level_in_mid_gap_eV": 3.08, "growth_for_these_energies": {"favours_the_defect": "most", "chemical_potentials_from_elements_at_0_K_eV": {"N": -1.03, "S": -0.5}, "in_equilibrium_with": ["elemental Ag", "N₂ gas at 1000 K and 1 bar", "solid Rb₃NbS₄ from the Materials Project", "solid RbNb₂S₄ (structure by analogy)"]}, "unpaired_electrons": {"0": 1, "-1": 0}, "capture_of_a_carrier": {"charge_before": 0, "captures": "electron", "zero_phonon_line_eV": 1.82, "relaxation_energy_eV": 0.4, "mean_phonon_energy_meV": 42, "huang_rhys_factor": 9.4, "classical_barrier_to_nonradiative_capture_eV": 1.29, "emission_peak_if_radiative_eV": 1.43, "emission_width_at_300_K_eV": 0.37}}, "structure": {"origin_choice": 2, "cell": {"a": 5.906, "b": 13.459, "c": 23.266}, "sites": [["Rb", "16g", 0.125, 0.125, 0.4443], ["Ag", "8a", 0.125, 0.125, 0.125], ["Nb", "8b", 0.125, 0.125, 0.625], ["S", "32h", 0.0917, 0.2737, 0.9322]], "relaxed_in": "r²SCAN+rVV10", "starting_structure": "a measured one from the Crystallography Open Database"}, "ground_state": {"method": "r²SCAN+rVV10", "program": "our DFT code", "energy_above_hull_meV_per_atom": 0, "magnetic_order": "none"}, "notes_on_the_results": {"notes": ["Aligned by the mean electrostatic potential, HSE06's valence-band top lies 0.38 eV below r²SCAN+rVV10's, and its conduction-band bottom 0.31 eV above r²SCAN+rVV10's, whose gap is 2.45 eV with the supercell's settings. Unless it is said below, a deep level stays put while those edges move, so its depth changes by that edge's shift.", "At the level (0/−1) the hole is localised on and around one Ag (one with 1 N and 3 S neighbours). Its energy is taken from the orbital that it empties, in the distorted cell with that orbital filled, since r²SCAN would spread it out, and moves with the valence-band top from r²SCAN to HSE06. It isn't known whether the defect can turn positive, since no starting structure put a second hole into the first one's distortion.", "At a charge of −1, it has 1 Nb at 1.82 Å and 1 Ag at 2.26 Å, where S had 1 Nb at 2.29 Å and 1 Ag at 2.54 Å, and lies 0.5 Å off the site. At a charge of 0 the defect has the localised hole. 32% of its orbital is on one Ag, with 28% on one S and 18% on one N nearby. The Ag's bond to N, of 2.26 Å, shortens by 0.10 Å, and its 3 bonds to S, of 2.53 to 2.71 Å, change by between −0.16 and +0.01 Å.", "At a charge of 0 the defect can capture an electron from the conduction-band bottom, which frees 1.82 eV. The atoms then move, by 3.0 amu^½ Å in mass-weighted distance, and give 0.40 eV to phonons, so the emission peaks at 1.43 eV. Of that relaxation, 0.16 eV is the correction for the cell's size, mostly for the ions' polarisation beyond it. The motion and its forces are only those within the cell. By the forces that set off that motion, the phonons' mean energy is 42 meV, and so the Huang–Rhys factor is 9.4. That makes the band 0.30 eV wide at half its height in the cold, and 0.37 eV at 300 K. The two states' parabolas cross 1.3 eV up, which is the classical barrier to capture without light. Any error in HSE06's gap passes into these energies. Stiff modes rule the phonons' mean energy, so the Huang–Rhys factor is a lower bound. The electron is taken from its band's edge, though by this method it first traps itself in this crystal, by 0.17 eV, which would lower the zero-phonon line by as much. In our tests in GaN, this method's emission peaks were 0.15 to 0.9 eV too low.", "Only the nearest neighbours are listed, so longer bonds may be left out. HSE06 often makes so wide a gap too narrow, by a few tenths of an eV or, in the widest, by over 2 eV, so levels may lie further from one edge or both than is given, and one just inside the true gap may be missed. The edges' error also passes into the formation energies of charged states, and of those with a shallow or localised carrier."]}, "run_times": {"this_property": ["Our DFT code, r²SCAN single point, 2 runs (16 atoms): 11 s (20 k-points) and 24 s (120 k-points) on 4 vCPUs (AMD EPYC).", "Our DFT code, r²SCAN single point with band energies (16 atoms, 20 k-points, bands at 64 k-points): 11 s on 16 vCPUs (AMD EPYC).", "Our DFT code, r²SCAN single point with band energies (16 atoms, 20 k-points, bands at 20 k-points): 22 s on 4 vCPUs (AMD EPYC).", "Our DFT code, HSE06 single point with band energies (16 atoms, 24 k-points, bands at 2 k-points): 3.4 min on 16 vCPUs (AMD EPYC).", "Our DFT code, r²SCAN single point with band energies (16 atoms, 75 k-points, bands at 4 k-points): 19 s on 4 vCPUs (AMD EPYC).", "Our DFT code, r²SCAN DFPT Γ-point phonons, permittivity and Born charges with their ground state (16 atoms, 40 k-points, further k-points of its own for the field's response): 55 s on 16 vCPUs (AMD EPYC).", "pydefect, finite-size charge corrections, 15 runs: 2 to 3 s each on 4 vCPUs, summing to 32 s.", "Its runs, timed or not, include those on the perfect crystal, and any on an element, but not those behind its hull of competing phases."]}}